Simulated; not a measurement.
{"formula": "LiAlB14", "space_group": "Imma", "property": "large polarons", "method": {"name": "r²SCAN, by Fröhlich's model and Feynman's solution of it, from the band masses, the Born charges and the vibrations at Γ", "program": "dft", "known_error": "In our tests on six simple semiconductors and halides, the electrons' coupling lay within 20% of the value that follows from measurements in five (listed by Devreese, arXiv:cond-mat/0004497) and was half of it in CuCl (whose measured phonon we took from memory), and holes, edges of d or f bands and compounds of Pb, Bi or Po weren't tested."}, "notes": ["Masses are in electron masses, at the polar phonons' energy from each band edge, and α is the Fröhlich coupling. The model leaves out short-range forces, which can trap a carrier whatever its α.", "Here k is in the reciprocal vectors of the cell that is given.", "The remaining notes are on the crystal's structure and ground state.", "The gap in r²SCAN is typically 20 to 30% too narrow, by our tests."], "caution": "Some of these results are doubtful; see the notes after them.", "structure": {"cell": {"a": 5.84, "b": 10.319, "c": 8.12}, "sites": [["Li", "4e", 0, 0.25, 0.6493], ["Al", "4c", 0.25, 0.25, 0.25], ["B", "8h", 0, 0.0856, 0.1696], ["B", "8h", 0, 0.1498, 0.3802], ["B", "8h", 0, 0.1665, 0.9678], ["B", "16j", 0.1589, 0.0622, 0.8357], ["B", "16j", 0.2489, 0.0799, 0.0435]], "relaxed_in": "r²SCAN", "starting_structure": "a calculated one from the Materials Project"}, "values": {"electron_frohlich_coupling": 1.09, "electron_polaron_binding_meV": 32, "electron_polaron_mass_m_e": 0.53, "hole_frohlich_coupling": 1.44, "hole_polaron_binding_meV": 41, "hole_polaron_mass_m_e": 0.93, "mean_longitudinal_polar_phonon_meV": 28}, "ground_state": {"method": "r²SCAN", "program": "dft", "energy_above_hull_meV_per_atom": 0, "magnetic_order": "none"}, "notes_on_the_results": {"notes": ["ε∞ is 8.14 and ε₀ is too large to be sure of, and 1/ε∞ − 1/ε₀, as a mean over directions, is 0.0717. The longitudinal polar modes that screen most lie between 8 and 51 meV. One mean stands for them only roughly.", "Electrons, at a point near k = (0.26, 0, 0): the conductivity mass is 0.42, and α uses ⟨√m⟩² = 0.45. Summed over the polar modes, α is 1.09, and with a mean phonon of 29 meV the length √(ħ/2mω) is 17.1 Å. The polaron is bound by 31.7 meV, and its mass is 0.53. With the band's anisotropy, the coupling is taken to add to the polaron's mass as α = 1.26 would in a round band. By direction and band, the masses run from about 0.27 to 0.93 or more, so one mass stands for them only roughly.", "Holes, at the zone-boundary point k = (0, 1, 0): the conductivity mass is 0.71, and α uses ⟨√m⟩² = 0.73. Summed over the polar modes, α is 1.44, and with a mean phonon of 28 meV the length √(ħ/2mω) is 13.7 Å. The polaron is bound by 41.0 meV, and its mass is 0.93.", "With so narrow a calculated gap, ε∞ and a light band's mass can be far off, and the polarons' values with them."]}, "run_times": {"this_property": ["r²SCAN DFPT Γ-point phonons, permittivity and Born charges with their ground state (32 atoms, 72 k-points, further k-points of its own for the field's response): 46 s on 16 vCPUs (AMD EPYC).", "r²SCAN DFPT Γ-point phonons with their ground state (32 atoms, 288 k-points): 90 s on 16 vCPUs (AMD EPYC).", "r²SCAN single point with band energies, 2 runs (32 atoms, 45 k-points): 10 s (bands at 56 k-points) and 13 s (bands at 99 k-points) on 16 vCPUs (AMD EPYC).", "r²SCAN single point with band energies, 3 runs (32 atoms, 45 k-points): from 9 s (bands at 1 k-point) to 11 s (bands at 10 k-points) on 4 vCPUs (AMD EPYC), summing to 30 s.", "Together these used 44 vCPU-minutes."]}}